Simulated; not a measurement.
{"material": "amorphous La₀.₈Ta₀.₂O₁.₇ on 4H-SiC", "family": "amorphous insulators on GaN and silicon carbide", "design": {"channel": "4H-SiC", "host": "La", "guest": "Ta", "share": 0.2, "nitrogen": 0}, "what": "band alignment of amorphous La₀.₈Ta₀.₂O₁.₇ on 4H-SiC(0001)", "method": "The line-up is the mean of 10 stacks in r²SCAN, and the insulator's edges are the median of 6 vibrating cells in dielectric-dependent PBE0. All were quenched with the learned potential PET-MAD. The channel's edges are HSE06's, with spin–orbit coupling. The code is our DFT code, but for the channel's lattice and spin–orbit shift and the permittivity, which are VASP's. The interfaces are abrupt, with no interlayer. A stack has a gap if r²SCAN gives it over 0.3 eV at its one k-point. The others are averaged in, and the barriers are unsound if they are the majority. The optical permittivity is from r²SCAN in VASP.", "check_against_measurements": {"summary": "Barriers for holes were compared with 18 photoemission values from three groups, mostly of simple oxides on GaN. A change of insulator within one group's values was 0.63 eV off, against 1.03 eV for predicting no change, but among the metal oxides alone it was hardly better than predicting no change. Barriers for electrons failed the same check (1.6 eV off, no better than no change), and oxynitrides, the interface's own dipole and the other properties are unchecked.", "properties": {"barrier for holes": {"bar": "missed, with an error in a change of 0.63 eV, where 0.5 was allowed and predicting no change gives 1.03", "least_change_taken_as_resolved": "0.65 eV"}}, "failed": {"barrier for electrons": "an error in a change of 1.63 eV, against a bar of 0.50 and 1.60 for predicting no change"}}, "known_limit": "Against 12 measured cases on GaN and SiC, ten of this method's conduction edges were within about 0.8 eV, as often high as low. MgO's was about 3 eV too low, and that of an oxide of Al and Ti 1.5 eV too high. So a change in the barrier for electrons between insulators was no better than predicting none.", "caveats": ["By our own rule, a cell is partly crystallised if its cations' strongest Bragg peak is over half a perfect crystal's. Glassy ones have 0.15 to 0.4 of it, and some lie between.", "The hybrid's gaps of these glasses can miss those of real films by about 2 eV either way. Silica's is 9.9 eV against a measured 8.9 (Afanas'ev and Stesmans, 2000), and MgO's barriers on GaN are 2.3 eV for holes and 0.1 for electrons, against a measured 1.2 and 2.8 (Supardan and colleagues, 2019)."], "percent_of_stacks_with_a_gap": 100.0, "channel_gap_ev": 3.137, "values": {"electron_barrier_ev": 0.454, "hole_barrier_ev": 1.894, "insulator_gap_ev": 5.485, "density_g_cm3": 6.634, "optical_permittivity": 4.224}, "standard_errors_of_sampling": {"electron_barrier_ev": 0.197, "hole_barrier_ev": 0.17, "insulator_gap_ev": 0.103, "density_g_cm3": 0.084, "optical_permittivity": 0.063}, "partly_crystallised_but_counted_with_the_rest": {"stacks": "1 of 10", "cells_of_the_glass": "2 of 6"}, "definitions": "The barrier for holes is the channel's valence edge less the insulator's, and that for electrons is the insulator's conduction edge less the channel's. By our own rule, the glass's valence edge passes over one filled level for every 20 anions, which in oxides usually puts it 0.2 to 0.7 eV under the highest, and with nitrogen can put it further. Its conduction edge passes over up to as many empty levels that are spread over fewer than ten atoms.", "run_times": ["r²SCAN and HSE06 on the channel's crystal in our DFT code (8 atoms): 8 s on 16 vCPUs (Intel Xeon).", "melt, quench and vibrations of the glass with PET-MAD, 6 runs (92 atoms): 777 to 932 s each on 4 vCPUs (Intel Xeon).", "r²SCAN relaxation of the glass in our DFT code, 6 runs (92 atoms): 192 to 1,017 s each on 16 vCPUs (AMD EPYC, Intel Xeon).", "levels of the glass in our DFT code, once with HSE06 and twice with dielectric-dependent PBE0, 6 runs (92 atoms): 218 to 322 s each on 16 vCPUs (AMD EPYC).", "melt and quench of the insulator on the channel with PET-MAD, 10 runs (261 atoms): 638 to 2,493 s each on 16 vCPUs (AMD EPYC, Intel Xeon).", "r²SCAN relaxation of the stack in our DFT code, 10 runs (357 atoms): 313 to 777 s each on 16 vCPUs (AMD EPYC, Intel Xeon)."]}